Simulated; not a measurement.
{"formula": "Pt2AlSn4", "space_group": "R-3m", "property": "Mössbauer parameters", "of": {"nucleus": "119Sn"}, "method": {"name": "r²SCAN", "program": "dft", "known_error": "In our tests its isomer shifts missed 27 measured ones by 0.12 mm/s on average, and its splittings were typically a quarter off, and too large for tin(II)."}, "notes": ["The parameters are for atoms at rest. Velocities are for the γ ray of 23.87 keV. The splitting has the sign of eQVzz, for the excited level's tabulated quadrupole moment Q of −132 mb (Stone, IAEA, INDC(NDS)-0833, 2021). A site's number counts its element's sites in the structure's order.", "The isomer shift is against CaSnO₃ or SnO₂, from the density at the nucleus by a straight line that is fitted to the measured shifts of 27 sites. How well it ranks similar crystals hasn't been tested.", "Spin–orbit coupling is left out, which can move the gradients at and beside Pt and Sn. In our tests it moved some heavy elements' by next to nothing, and Bi's in Bi₂Se₃ by over half.", "The remaining notes are on the crystal's structure and ground state.", "r²SCAN puts grey tin, the reference for Sn, about 0.1 eV per atom too far below white tin, the metal (against the real difference in Mehl et al., arXiv:2010.07168). So a metal's formation energy can be about 0.1 eV too high for each Sn atom, as our fit to measured intermetallics also finds, with a wide scatter. That changes its energy above the hull only where elemental Sn is a competing phase."], "values": {"sites": {"Sn1": {"isomer_shift_mm_per_s": 1.9, "quadrupole_splitting_mm_per_s": -0.21, "Vzz_1e21_V_per_m2": 2.52, "asymmetry": 0, "Vzz_axis": "along c (towards a neighbouring Pt)"}, "Sn2": {"isomer_shift_mm_per_s": 2.16, "quadrupole_splitting_mm_per_s": -0.03, "Vzz_1e21_V_per_m2": 0.3, "asymmetry": 0, "Vzz_axis": "along c"}}, "mean_isomer_shift_mm_per_s": 2.03}, "structure": {"cell": {"a": 4.504, "c": 26.17}, "sites": [["Pt", "6c", 0, 0, 0.0961], ["Al", "3a", 0, 0, 0], ["Sn", "6c", 0, 0, 0.203], ["Sn", "6c", 0, 0, 0.3852]], "relaxed_in": "r²SCAN", "starting_structure": "a calculated one from the Alexandria database"}, "ground_state": {"method": "r²SCAN", "program": "dft", "energy_above_hull_meV_per_atom": 87, "magnetic_order": "none"}, "notes_on_the_results": {"notes": ["By Löwdin's projections, Sn1's valence shell holds 1.45 s and 2.53 p electrons, of which the p orbital along the axis of Vzz holds 0.83 electrons, and the two across it 0.85 each on average; Sn2's valence shell holds 1.44 s and 2.57 p electrons, of which the p orbital along the axis of Vzz holds 0.87 electrons, and the two across it 0.85 each on average. These counts move charge from anions to cations, so they compare only between sites with like neighbours, and to about 0.03 electron. In our tests an imbalance of under 0.2 electron followed the gradient poorly. In a few test crystals an s electron was worth about +3.6 mm/s of shift, and a p electron −0.4."]}, "run_times": {"this_property": ["r²SCAN single point with electric field gradients (7 atoms, 2,916 k-points): 10 s on 16 vCPUs (AMD EPYC).", "r²SCAN single point with electric field gradients (7 atoms, 1,372 k-points): 11 s on 4 vCPUs (AMD EPYC).", "r²SCAN single point (7 atoms, 722 k-points): 13 s on 4 vCPUs (AMD EPYC).", "Together these used 4.3 vCPU-minutes."]}}